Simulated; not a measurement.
{"formula": "Sr2CrMoO6", "space_group": "C2/m", "property": "shifts of the vibrations at Γ with pressure", "method": {"name": "harmonic modes at Γ, from force constants by displacements in r²SCAN+U, in cells with 2% less and more volume, with the shape and atoms relaxed, in the same magnetic order", "program": "The DFT code, with our own scripts for the modes and their slopes", "known_error": "We haven't tested a magnet's slopes against measurement, but in 14 insulators without moments, half of 62 measured slopes, all under 10 cm⁻¹ per GPa, were met within 0.4."}, "notes": ["A Grüneisen parameter is −d ln ν/d ln V, and a slope is that times the frequency over the bulk modulus, both at zero pressure and 0 K.", "Under 50 cm⁻¹ neither a Grüneisen parameter nor a slope counts as a value, since a small error in the forces can change them much.", "In our tests, two codes' Grüneisen parameters differed by up to 0.15 for lines above 170 cm⁻¹, and mostly by up to 0.4 for those from 90 to 150, and none under 90 was compared. For a line near 90 cm⁻¹ that pressure softens fast, they were −5.9 and −4.4.", "Polar modes are taken at their transverse frequencies.", "The cell's angles change too, so the axes' changes needn't add up to the volume's.", "The remaining notes are on the crystal's structure and ground state.", "The gap in r²SCAN+U may be too narrow, but a U on Mo or W can also open a gap in a crystal that is really a metal.", "r²SCAN+U can choose the wrong magnetic order, or give one to a crystal that really has none.", "With a U, an order of the d orbitals can distort a crystal far more than it really does."], "caution": "Some of these results are doubtful; see the notes after them.", "structure": {"cell": {"a": 9.513, "b": 5.594, "c": 5.608, "beta": 126.12}, "sites": [["Sr", "4i", 0.2501, 0, 0.7479], ["Cr", "2a", 0, 0, 0], ["Mo", "2d", 0, 0.5, 0.5], ["O", "4i", 0.2541, 0, 0.2198], ["O", "8j", 0.0184, 0.2486, 0.2666]], "relaxed_in": "r²SCAN+U (U = 1 eV on Cr and 2.7 eV on Mo)", "starting_structure": "a calculated one from the Open Quantum Materials Database"}, "values": {"highest_mode_slope_cm-1_per_GPa": 5.4, "highest_mode_gruneisen_parameter": 1.17, "least_gruneisen_parameter_of_modes_from_50_cm-1": 0.31, "modes": [{"frequency_cm-1": 35, "symmetry": "Bg", "allowed_in": "Raman", "gruneisen_parameter": null, "slope_cm-1_per_GPa": null, "kinetic_energy_and_motion": "O 100%"}, {"frequency_cm-1": 43, "symmetry": "Bg", "allowed_in": "Raman", "gruneisen_parameter": null, "slope_cm-1_per_GPa": null, "kinetic_energy_and_motion": "O 100%"}, {"frequency_cm-1": 114, "symmetry": "Ag", "allowed_in": "Raman", "gruneisen_parameter": 3.9, "slope_cm-1_per_GPa": 2.5, "kinetic_energy_and_motion": "O 84%, Sr 16%"}, {"frequency_cm-1": 136, "symmetry": "Bg", "allowed_in": "Raman", "gruneisen_parameter": 2.5, "slope_cm-1_per_GPa": 1.9, "kinetic_energy_and_motion": "Sr 100%"}, {"frequency_cm-1": 137, "symmetry": "Bu", "allowed_in": "infrared", "gruneisen_parameter": 3.5, "slope_cm-1_per_GPa": 2.7, "kinetic_energy_and_motion": "Sr 58%, O 20%"}, {"frequency_cm-1": 138, "symmetry": "Ag", "allowed_in": "Raman", "gruneisen_parameter": 2.5, "slope_cm-1_per_GPa": 2.0, "kinetic_energy_and_motion": "Sr 100%"}, {"frequency_cm-1": 146, "symmetry": "Au", "allowed_in": "infrared", "gruneisen_parameter": 3.1, "slope_cm-1_per_GPa": 2.6, "kinetic_energy_and_motion": "Sr 58%, O 22%"}, {"frequency_cm-1": 149, "symmetry": "Ag", "allowed_in": "Raman", "gruneisen_parameter": 2.7, "slope_cm-1_per_GPa": 2.2, "kinetic_energy_and_motion": "Sr 83%, O 17%"}, {"frequency_cm-1": 159, "symmetry": "Bu", "allowed_in": "infrared", "gruneisen_parameter": 3.2, "slope_cm-1_per_GPa": 2.8, "kinetic_energy_and_motion": "Sr 58%, O 19%, Mo 15%"}, {"frequency_cm-1": 275, "symmetry": "Au", "allowed_in": "infrared", "gruneisen_parameter": 1.15, "slope_cm-1_per_GPa": 1.8, "kinetic_energy_and_motion": "O 99%"}, {"frequency_cm-1": 287, "symmetry": "Au", "allowed_in": "infrared", "gruneisen_parameter": 1.0, "slope_cm-1_per_GPa": 1.6, "kinetic_energy_and_motion": "O 99%"}, {"frequency_cm-1": 304, "symmetry": "Bu", "allowed_in": "infrared", "gruneisen_parameter": 1.43, "slope_cm-1_per_GPa": 2.5, "kinetic_energy_and_motion": "O 97%"}, {"frequency_cm-1": 323, "symmetry": "Bu", "allowed_in": "infrared", "gruneisen_parameter": 0.98, "slope_cm-1_per_GPa": 1.8, "kinetic_energy_and_motion": "O 60%, Mo 33%"}, {"frequency_cm-1": 336, "symmetry": "Au", "allowed_in": "infrared", "gruneisen_parameter": 1.15, "slope_cm-1_per_GPa": 2.2, "kinetic_energy_and_motion": "Mo 50%, O 49%"}, {"frequency_cm-1": 338, "symmetry": "Bu", "allowed_in": "infrared", "gruneisen_parameter": 1.35, "slope_cm-1_per_GPa": 2.6, "kinetic_energy_and_motion": "O 49%, Mo 49%"}, {"frequency_cm-1": 359, "symmetry": "Au", "allowed_in": "infrared", "gruneisen_parameter": 1.68, "slope_cm-1_per_GPa": 3.4, "kinetic_energy_and_motion": "Cr 79%"}, {"frequency_cm-1": 361, "symmetry": "Bu", "allowed_in": "infrared", "gruneisen_parameter": 1.75, "slope_cm-1_per_GPa": 3.5, "kinetic_energy_and_motion": "Cr 77%"}, {"frequency_cm-1": 380, "symmetry": "Bu", "allowed_in": "infrared", "gruneisen_parameter": 1.62, "slope_cm-1_per_GPa": 3.5, "kinetic_energy_and_motion": "Cr 72%, Mo 23%"}, {"frequency_cm-1": 387, "symmetry": "Ag", "allowed_in": "Raman", "gruneisen_parameter": 0.81, "slope_cm-1_per_GPa": 1.8, "kinetic_energy_and_motion": "O 100%"}, {"frequency_cm-1": 396, "symmetry": "Bg", "allowed_in": "Raman", "gruneisen_parameter": 0.31, "slope_cm-1_per_GPa": 0.7, "kinetic_energy_and_motion": "O 100%"}, {"frequency_cm-1": 403, "symmetry": "Ag", "allowed_in": "Raman", "gruneisen_parameter": 0.59, "slope_cm-1_per_GPa": 1.3, "kinetic_energy_and_motion": "O 100%"}, {"frequency_cm-1": 555, "symmetry": "Au", "allowed_in": "infrared", "gruneisen_parameter": 2.33, "slope_cm-1_per_GPa": 7.3, "kinetic_energy_and_motion": "O 97%; stretches Mo–O and Cr–O"}, {"frequency_cm-1": 560, "symmetry": "Bu", "allowed_in": "infrared", "gruneisen_parameter": 2.33, "slope_cm-1_per_GPa": 7.3, "kinetic_energy_and_motion": "O 97%; stretches Mo–O and Cr–O"}, {"frequency_cm-1": 615, "symmetry": "Bu", "allowed_in": "infrared", "gruneisen_parameter": 1.91, "slope_cm-1_per_GPa": 6.6, "kinetic_energy_and_motion": "O 94%; stretches Mo–O and Cr–O"}, {"frequency_cm-1": 631, "symmetry": "Bg", "allowed_in": "Raman", "gruneisen_parameter": 2.16, "slope_cm-1_per_GPa": 7.7, "kinetic_energy_and_motion": "O 100%; stretches Mo–O and Cr–O"}, {"frequency_cm-1": 633, "symmetry": "Ag", "allowed_in": "Raman", "gruneisen_parameter": 2.02, "slope_cm-1_per_GPa": 7.2, "kinetic_energy_and_motion": "O 100%; stretches Mo–O and Cr–O"}, {"frequency_cm-1": 823, "symmetry": "Ag", "allowed_in": "Raman", "gruneisen_parameter": 1.17, "slope_cm-1_per_GPa": 5.4, "kinetic_energy_and_motion": "O 100%; stretches Mo–O and Cr–O"}], "bulk_modulus_GPa": 178, "percent_change_of_axes_for_1_percent_of_volume": {"a": 0.32, "b": 0.36, "c": 0.33}}, "ground_state": {"method": "r²SCAN+U", "program": "dft", "energy_above_hull_meV_per_atom": 0, "magnetic_order": "antiferromagnetic"}, "notes_on_the_results": {"notes": ["Those differ slightly, which adds to the error of any difference between the runs, and can by itself fail a check.", "A separate calculation of its harmonic spectrum, by frozen waves, found no imaginary mode at its own wavevectors.", "The remaining notes are on the crystal's structure and ground state.", "The crystal's relaxation began in space group Fm-3m with 10 atoms in the primitive cell, and didn't keep that symmetry."]}, "run_times": {"this_property": ["r²SCAN+U relaxation in a fixed cell, 9 runs (20 atoms, 150 k-points, spin-polarised): from 19 s (1 step) to 40 s (4 steps) on 16 vCPUs (AMD EPYC), summing to 4.0 min.", "r²SCAN+U finite-difference Γ-point phonons with their ground state (20 atoms, 150 k-points, spin-polarised): 9.5 min on 16 vCPUs (AMD EPYC).", "r²SCAN+U finite-difference Γ-point phonons with their ground state, 3 runs (20 atoms, 640 k-points, spin-polarised): 1.9 to 2.3 h each on 16 vCPUs (AMD EPYC), summing to 6.2 h.", "Together these used 103 vCPU-hours."]}}